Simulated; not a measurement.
{"formula": "Ag2AuZn4", "space_group": "Cmmm", "property": "relaxed structure and formation energy", "method": {"name": "r²SCAN", "program": "dft", "known_error": "On alloys and other crystals with few anions or none in our tests, it missed measured formation enthalpies by 0.05 eV per atom and volumes by 1.5% on average. Its competing phases and elements may have used any of our builds. Put on one zero, their energies agreed within 0.13 meV per atom in nine of ten, but about one magnetic run in fifty ended in another state."}, "notes": ["A learned potential took the relaxation's first steps, and DFT finished it. No distortion of lower symmetry was looked for, except any that an order of spins or orbitals brings, so the crystal may be unstable against one.", "The values with spin–orbit coupling rest on a further run, with no atom moved. All the others leave it out.", "The hull is built from a list of measured and predicted phases of these elements, in the same method. Most of those were relaxed by a learned potential and then loosely by DFT, which in a few left the potential's cell as it was.", "In our tests the cohesive energies of 22 transition metals missed by 0.4 eV per atom on average, and a compound carries its elements' errors in proportion.", "The states at the Fermi level are averaged over about 0.1 eV.", "A label such as Zn1 counts that element's sites, in the structure's order.", "The formation energy is relative to fcc Ag, fcc Au and hcp Zn.", "Our list of phases has no other structure of this formula, so none was compared."], "values": {"formation_energy_eV_per_atom": -0.059, "energy_above_hull_meV_per_atom": 60, "cohesive_energy_eV_per_atom": 2.21, "band_gap_eV": 0.0, "states_at_fermi_level_per_eV_per_atom": 0.25, "unenhanced_sommerfeld_coefficient_mJ_per_K2_per_mol_of_atoms": 0.59, "density_g_per_cm3": 9.63, "volume_Å3_per_atom": 16.6, "magnetic_order": "none", "formation_energy_with_spin_orbit_eV_per_atom": -0.067, "band_gap_with_spin_orbit_eV": 0.0, "states_at_fermi_level_with_spin_orbit_per_eV_per_atom": 0.25, "dimensions_of_bonding": 3, "is_polar": false, "nearest_neighbours_Å": {"Zn–Zn": 2.59, "Ag–Zn": 2.65, "Au–Zn": 2.66}, "neighbours": {"Ag": "8 Zn (2 at 2.65, 4 at 2.67 and 2 at 2.70 Å), 2 Au at 2.95 Å and 2 Ag at 3.12 Å [distorted anticuboctahedron]", "Au": "8 Zn (4 at 2.66 and 4 at 2.82 Å) and 4 Ag at 2.95 Å [distorted cuboctahedron]", "Zn1": "2 Au at 2.66 Å, 4 Ag at 2.67 Å and 6 Zn (4 at 3.07 and 2 at 3.10 Å)", "Zn2": "5 Zn (1 at 2.59 and 4 at 3.07 Å), 4 Ag (2 at 2.65 and 2 at 2.70 Å) and 2 Au at 2.82 Å"}, "lowest_mixture_of_other_formulas": [{"formula": "AuZn3", "space_group": "Pm-3n", "share_of_atoms": 0.571, "formation_energy_eV_per_atom": -0.18, "structure_is_from": "the Materials Project"}, {"formula": "Ag2Zn", "space_group": "P-62m", "share_of_atoms": 0.429, "formation_energy_eV_per_atom": -0.038, "structure_is_from": "Alexandria"}], "energy_above_that_mixture_meV_per_atom": 60}, "structure": {"cell": {"a": 6.203, "b": 8.634, "c": 4.34}, "sites": [["Ag", "4i", 0, 0.2681, 0], ["Au", "2c", 0.5, 0, 0.5], ["Zn", "4f", 0.25, 0.25, 0.5], ["Zn", "4g", 0.2091, 0, 0]], "relaxed_in": "r²SCAN", "before_relaxation": {"source": "a calculated one from the Alexandria database", "space_group": "Cmmm", "cell": {"a": 6.373, "b": 8.645, "c": 4.4}, "sites": [["Ag", "4i", 0, 0.2695, 0], ["Au", "2c", 0.5, 0, 0.5], ["Zn", "4f", 0.25, 0.25, 0.5], ["Zn", "4g", 0.2072, 0, 0]]}}, "notes_on_the_results": {"notes": ["No lower state came from starting with parallel spins."]}, "run_times": {"relaxation_and_ground_state": ["The learned potential PET-MAD, first guess at the structure, which DFT may not use (7 atoms): 10 s on 4 vCPUs (AMD EPYC).", "r²SCAN single point, 5 runs (7 atoms): from 8 s (90 k-points, spin-polarised) to 15 s (720 k-points) on 4 vCPUs (AMD EPYC), summing to 52 s.", "r²SCAN relaxation, 2 runs (7 atoms): 10 s (720 k-points, 5 steps) and 12 s (360 k-points, 6 steps) on 16 vCPUs (AMD EPYC).", "r²SCAN single point with band energies (7 atoms, 420 k-points, bands at 311 k-points): 9 s on 16 vCPUs (AMD EPYC).", "r²SCAN single point with density of states (7 atoms, 216 k-points, 1,728-point k-mesh for the density of states): 6 s on 16 vCPUs (AMD EPYC).", "r²SCAN+SOC single point with density of states (7 atoms, 216 k-points, 1,728-point k-mesh for the density of states): 16 s on 16 vCPUs (AMD EPYC).", "Together these used 18 vCPU-minutes."]}}